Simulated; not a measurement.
{"material": "amorphous SiO₂/largely crystalline HfO₂ with an oxide layer of 75% Sn and 25% Y", "family": "dipole layers between amorphous silica and largely crystalline hafnia", "design": {"dopant": "Sn", "codopant": "Y", "share": 25}, "added_cations_1e14_per_cm2": {"Sn": 5.44, "Y": 1.81}, "method": "Learned potentials made this structure. NEP89 quenched the two films, and PET-MAD relaxed them, and then, with every mass set to 25 u, melted the middle of the stack at 5000 K, held it at 3200 K for 4.5 ps, cooled it to 1400 K in 9 ps and then to 100 K, and relaxed it. r²SCAN at 500 eV (PAW, Γ point, dipole correction) then relaxed it for up to 12 steps, towards 0.12 eV/Å. Atoms tagged 0 stayed where the potentials put them, and those tagged 2 moved as one body. The undoped stacks' and crystalline oxides' values were calculated beforehand in the DFT code, with the same PAW files. A threshold shift is the vacuum step of a blank, which is the same stack with a layer of HfO₂, less this stack's.", "check_against_measurements": "This method missed its check: for six elements, differences between mean shifts were 0.32 V off, where 0.25 was allowed and predicting no change gives 0.44. That supports a large change's direction, and not its size. The other quantities are unchecked. No measured shift was compared for Sn. Measured with Y alone, in other stacks: −0.14 V for 0.1 nm of its oxide, and −0.22 V for 0.7 nm (Zheng et al., IEEE Transactions on Electron Devices, 2022).", "limits": "There is no silicon channel, gate metal or fixed charge, and the layer was put at the interface by hand. The potentials have no explicit long-range electrostatics. PET-MAD's energies favour large dipoles more than r²SCAN's do, so it probably exaggerates differences between layers. The slab's free faces can set its gap. The melt's height is fixed by an assumed volume for each oxide, which the added thickness mostly repeats.", "note": "This is one small glass. Its step scatters from glass to glass by 0.6 to 1.2 V, depending on the layer, so only the mean of many is a prediction. A state's shares are as the DFT code divides it among the atoms, and another division would give other shares.", "zero_of_the_shifts": "The blank only adds HfO₂ to HfO₂, which should shift nothing, yet its vacuum step lies 0.26 ± 0.05 V from that of the stack with no layer, for an unknown cause. So the zero of these shifts is unsure by about that much, and those from the blank were mostly more negative than the measured ones. This layer's mean shift is negative from the blank and positive from the stack with no layer, so the calculation doesn't show which way it moves a threshold.", "threshold_shift_of_all_cells_V": {"mean": -0.056, "standard_error": 0.067, "cells": 123, "mean_from_the_stack_with_no_layer": 0.187}, "r2SCAN": {"vacuum_step_hafnia_less_silica_eV": -1.565, "slab_gap_eV": 2.629, "highest_filled_state_shares": {"O": 0.94, "Si": 0.04, "Hf": 0.0, "Sn": 0.01, "Y": 0.01}, "lowest_empty_state_shares": {"O": 0.59, "Si": 0.02, "Hf": 0.04, "Sn": 0.34, "Y": 0.01}, "threshold_shift_V": -0.125, "largest_force_left_eV_per_angstrom": 0.115, "dopants": {"Sn": {"effective_coordination_number": 4.76, "oxygen_bond_angstrom": 2.025, "share_of_its_oxygens_on_Si": 0.18, "share_of_its_oxygens_on_Hf": 0.55}, "Y": {"effective_coordination_number": 4.92, "oxygen_bond_angstrom": 2.213, "share_of_its_oxygens_on_Si": 0.33, "share_of_its_oxygens_on_Hf": 0.33}}, "Si_O_Si_bridges": 44, "oxygens_on_one_Si": 8, "O_O_bonds": 0}, "structure_from_the_learned_potentials": {"cell_angstrom": [10.5, 10.5, 29.0], "elements": "O O O O O O O O O Si O O Si Si O Si Si Si O O O O O O O Si O O O O O Si O O O O O O O O O O Si Si Si O Si O O O Si O O O Si Si O O Si Si Si O Si O Si Si O O Si O Si Si O Hf O O O O O O O Hf Hf O O O Hf Hf O Hf O O O Hf Hf O Hf O O O Hf O O O O O O Hf O O O O Hf O O Hf O Hf Hf O O O O Hf O Hf O O O O O Hf O Hf Hf O Hf Hf O Hf O Hf O O O O Sn Sn Sn Sn O O O Y Y O O O O Sn Sn O O O O O O", "tags": "10010001001010111010110111011000110111100011001000000010111011111011000022212112122111212112221111111212121121222111112212211211122222122122212211111111111111111111111", "positions_angstrom": [[3.063, 2.544, 9.937], [7.977, 2.748, 6.73], [0.426, 9.484, 7.312], [1.489, 8.661, 10.578], [2.584, 2.646, 5.602], [4.185, 0.449, 6.063], [9.515, 9.741, 5.125], [1.76, 5.542, 9.868], [2.039, 4.202, 7.628], [7.746, 1.691, 7.925], [10.072, 9.856, 12.093], [6.371, 1.012, 7.468], [2.453, 1.158, 9.355], [0.568, 9.525, 5.686], [6.023, 6.56, 10.368], [5.357, 5.276, 9.579], [1.6, 5.794, 11.481], [9.56, 9.828, 8.1], [6.167, 10.062, 10.132], [1.297, 8.131, 5.188], [8.485, 6.176, 10.018], [3.649, 0.142, 9.618], [8.597, 4.931, 5.488], [7.856, 8.298, 11.635], [7.488, 1.914, 9.527], [2.368, 3.223, 13.46], [0.085, 3.268, 6.1], [6.076, 4.518, 14.356], [3.144, 9.581, 12.305], [8.351, 9.051, 7.344], [9.152, 0.88, 7.93], [5.559, 10.349, 6.721], [3.47, 2.535, 12.494], [0.161, 6.209, 11.971], [2.138, 6.81, 7.364], [1.103, 0.703, 10.164], [9.69, 9.43, 9.633], [5.481, 1.817, 11.176], [3.177, 3.634, 14.829], [9.245, 4.48, 8.072], [2.243, 1.184, 7.754], [7.773, 6.522, 7.439], [7.461, 6.789, 11.14], [2.915, 8.349, 11.297], [9.147, 3.828, 6.564], [1.614, 5.299, 5.305], [4.213, 2.8, 11.074], [8.038, 7.598, 5.102], [1.598, 0.23, 5.352], [6.657, 4.666, 8.699], [1.607, 3.85, 6.11], [4.051, 5.562, 8.622], [10.165, 6.702, 6.468], [6.602, 9.758, 5.581], [6.74, 0.983, 10.646], [1.216, 6.734, 6.029], [1.902, 4.585, 12.653], [5.186, 5.732, 16.528], [4.792, 9.536, 9.482], [2.69, 1.112, 6.185], [7.32, 5.504, 14.041], [2.771, 6.867, 11.921], [8.456, 9.638, 12.364], [4.109, 8.269, 10.198], [0.38, 9.815, 10.671], [8.066, 5.465, 8.62], [4.819, 4.266, 10.748], [7.765, 0.521, 11.814], [8.619, 6.443, 6.066], [5.19, 9.317, 7.953], [2.451, 5.576, 8.376], [8.099, 9.102, 5.732], [5.586, 3.948, 22.08], [4.116, 7.449, 23.468], [2.82, 2.202, 23.842], [4.213, 5.819, 19.614], [5.262, 9.198, 23.893], [7.02, 5.625, 20.225], [7.232, 6.867, 15.025], [8.115, 3.95, 21.89], [7.393, 5.904, 12.491], [6.702, 5.698, 22.371], [1.451, 2.201, 22.368], [1.807, 2.191, 20.243], [9.508, 5.89, 19.591], [10.434, 9.761, 16.138], [1.453, 9.2, 22.365], [4.882, 3.838, 15.771], [0.014, 2.198, 23.894], [3.14, 0.43, 19.737], [6.741, 7.36, 18.289], [2.821, 9.203, 23.84], [2.819, 5.704, 23.841], [4.116, 0.448, 23.47], [8.427, 3.947, 19.831], [7.198, 3.968, 18.134], [3.15, 3.95, 19.759], [4.289, 2.237, 19.966], [1.826, 3.948, 18.308], [6.078, 2.214, 16.277], [5.74, 9.341, 18.511], [2.866, 7.45, 21.883], [4.236, 9.089, 19.892], [5.26, 5.698, 23.893], [0.016, 5.351, 16.349], [8.07, 5.701, 23.847], [6.994, 2.287, 20.196], [5.776, 2.118, 18.505], [0.336, 3.951, 22.081], [6.985, 9.199, 20.21], [0.337, 7.451, 22.08], [0.014, 9.2, 23.893], [9.366, 7.45, 23.473], [4.561, 0.5, 18.212], [9.779, 3.797, 18.339], [5.837, 5.536, 18.494], [4.416, 8.14, 14.389], [0.354, 9.317, 18.326], [4.114, 3.948, 23.471], [8.116, 0.45, 21.888], [9.539, 2.2, 20.173], [8.072, 2.202, 23.848], [8.117, 7.449, 21.889], [0.519, 2.147, 18.623], [1.75, 5.703, 20.233], [6.703, 2.2, 22.373], [1.765, 0.428, 18.271], [1.706, 9.202, 20.179], [1.478, 7.433, 18.252], [2.865, 0.45, 21.884], [5.588, 0.45, 22.081], [9.368, 0.448, 23.472], [0.337, 0.45, 22.077], [1.451, 5.702, 22.367], [2.882, 7.493, 19.762], [5.262, 2.199, 23.898], [6.704, 9.2, 22.37], [8.427, 0.471, 19.823], [5.59, 7.449, 22.08], [9.366, 3.949, 23.474], [8.071, 9.202, 23.846], [8.308, 7.527, 19.648], [2.863, 3.95, 21.886], [0.013, 5.7, 23.895], [9.541, 9.142, 19.931], [4.462, 8.25, 17.397], [7.012, 0.627, 15.158], [8.861, 8.47, 15.698], [0.545, 5.571, 18.253], [5.54, 7.619, 15.868], [9.254, 8.02, 17.681], [6.901, 9.306, 16.244], [8.674, 4.707, 14.435], [0.119, 5.7, 14.088], [9.0, 3.557, 16.303], [7.073, 0.497, 18.324], [0.382, 2.368, 16.562], [9.899, 7.567, 14.382], [8.142, 9.681, 13.985], [3.784, 9.966, 14.089], [0.516, 0.972, 15.203], [5.393, 0.578, 14.079], [2.389, 0.308, 15.107], [9.752, 0.557, 18.318], [4.591, 3.771, 17.95], [1.001, 2.403, 13.794], [8.758, 1.553, 15.244]]}, "structure_after_r2SCAN": {"cell_angstrom": [10.5, 10.5, 29.0], "elements": "O O O O O O O O O Si O O Si Si O Si Si Si O O O O O O O Si O O O O O Si O O O O O O O O O O Si Si Si O Si O O O Si O O O Si Si O O Si Si Si O Si O Si Si O O Si O Si Si O Hf O O O O O O O Hf Hf O O O Hf Hf O Hf O O O Hf Hf O Hf O O O Hf O O O O O O Hf O O O O Hf O O Hf O Hf Hf O O O O Hf O Hf O O O O O Hf O Hf Hf O Hf Hf O Hf O Hf O O O O Sn Sn Sn Sn O O O Y Y O O O O Sn Sn O O O O O O", "tags": "10010001001010111010110111011000110111100011001000000010111011111011000022212112122111212112221111111212121121222111112212211211122222122122212211111111111111111111111", "positions_angstrom": [[3.111, 2.59, 9.898], [7.977, 2.748, 6.73], [0.426, 9.484, 7.312], [1.514, 8.695, 10.506], [2.584, 2.646, 5.602], [4.185, 0.449, 6.063], [9.515, 9.741, 5.125], [1.753, 5.564, 9.837], [2.039, 4.202, 7.628], [7.746, 1.691, 7.925], [10.128, 9.914, 12.076], [6.371, 1.012, 7.468], [2.486, 1.197, 9.344], [0.568, 9.525, 5.686], [6.047, 6.614, 10.312], [5.369, 5.31, 9.562], [1.612, 5.848, 11.424], [9.56, 9.828, 8.1], [6.197, 10.107, 10.123], [1.297, 8.131, 5.188], [8.512, 6.208, 9.987], [3.688, 0.189, 9.615], [8.597, 4.931, 5.488], [7.888, 8.364, 11.566], [7.507, 1.958, 9.515], [2.393, 3.286, 13.372], [0.085, 3.268, 6.1], [6.148, 4.583, 14.253], [3.102, 9.639, 12.262], [8.351, 9.051, 7.344], [9.152, 0.88, 7.93], [5.559, 10.349, 6.721], [3.507, 2.563, 12.453], [0.171, 6.264, 11.888], [2.138, 6.81, 7.364], [1.14, 0.75, 10.16], [9.704, 9.463, 9.639], [5.52, 1.871, 11.159], [3.194, 3.735, 14.734], [9.245, 4.48, 8.072], [2.243, 1.184, 7.754], [7.773, 6.522, 7.439], [7.487, 6.855, 11.077], [2.921, 8.395, 11.26], [9.147, 3.828, 6.564], [1.614, 5.299, 5.305], [4.252, 2.848, 11.038], [8.038, 7.598, 5.102], [1.598, 0.23, 5.352], [6.657, 4.666, 8.699], [1.607, 3.85, 6.11], [4.051, 5.562, 8.622], [10.165, 6.702, 6.468], [6.602, 9.758, 5.581], [6.773, 1.028, 10.634], [1.216, 6.734, 6.029], [1.943, 4.635, 12.554], [5.236, 5.805, 16.379], [4.821, 9.577, 9.479], [2.69, 1.112, 6.185], [7.38, 5.598, 13.971], [2.775, 6.918, 11.887], [8.508, 9.683, 12.302], [4.153, 8.314, 10.212], [0.418, 9.858, 10.641], [8.066, 5.465, 8.62], [4.846, 4.324, 10.755], [7.816, 0.576, 11.789], [8.619, 6.443, 6.066], [5.19, 9.317, 7.953], [2.451, 5.576, 8.376], [8.099, 9.102, 5.732], [5.874, 4.049, 21.83], [4.404, 7.549, 23.217], [3.109, 2.302, 23.592], [4.484, 5.884, 19.454], [5.551, 9.299, 23.643], [7.279, 5.713, 19.981], [7.262, 6.964, 14.944], [8.404, 4.05, 21.64], [7.415, 5.984, 12.426], [6.991, 5.799, 22.121], [1.74, 2.302, 22.117], [2.071, 2.295, 19.992], [9.753, 5.99, 19.374], [10.534, 9.815, 15.902], [1.741, 9.301, 22.115], [4.932, 3.912, 15.628], [0.302, 2.299, 23.644], [3.377, 0.519, 19.505], [6.944, 7.435, 18.054], [3.11, 9.304, 23.59], [3.108, 5.805, 23.591], [4.404, 0.549, 23.22], [8.672, 4.034, 19.595], [7.434, 4.054, 17.882], [3.401, 4.03, 19.516], [4.551, 2.3, 19.755], [2.087, 4.029, 18.043], [6.159, 2.293, 16.095], [5.967, 9.416, 18.361], [3.154, 7.551, 21.633], [4.522, 9.248, 19.797], [5.549, 5.798, 23.643], [0.177, 5.466, 16.203], [8.359, 5.802, 23.596], [7.26, 2.382, 19.949], [5.999, 2.183, 18.299], [0.624, 4.051, 21.831], [7.264, 9.294, 19.964], [0.625, 7.551, 21.83], [0.303, 9.301, 23.643], [9.655, 7.55, 23.223], [4.79, 0.55, 17.976], [10.042, 3.901, 18.148], [6.063, 5.614, 18.296], [4.346, 8.257, 14.424], [0.596, 9.403, 18.094], [4.403, 4.048, 23.221], [8.404, 0.55, 21.638], [9.8, 2.284, 19.94], [8.361, 2.302, 23.598], [8.406, 7.549, 21.638], [0.76, 2.231, 18.39], [2.015, 5.811, 19.937], [6.992, 2.301, 22.123], [1.993, 0.513, 18.032], [1.986, 9.283, 19.9], [1.697, 7.534, 17.982], [3.154, 0.551, 21.634], [5.876, 0.551, 21.83], [9.657, 0.549, 23.221], [0.626, 0.55, 21.826], [1.74, 5.802, 22.117], [3.22, 7.625, 19.422], [5.551, 2.3, 23.647], [6.992, 9.3, 22.12], [8.688, 0.56, 19.578], [5.878, 7.55, 21.829], [9.654, 4.05, 23.224], [8.36, 9.303, 23.595], [8.561, 7.612, 19.404], [3.152, 4.051, 21.636], [0.302, 5.801, 23.645], [9.813, 9.221, 19.704], [4.529, 8.156, 17.512], [7.073, 0.704, 15.048], [8.925, 8.52, 15.541], [0.813, 5.659, 18.069], [5.55, 7.699, 15.81], [9.409, 8.134, 17.482], [6.862, 9.38, 16.146], [8.748, 4.83, 14.36], [0.214, 5.794, 13.996], [9.144, 3.635, 16.158], [7.309, 0.582, 18.088], [0.518, 2.452, 16.352], [9.929, 7.648, 14.19], [8.169, 9.721, 13.924], [3.833, 10.095, 13.986], [0.554, 1.041, 15.012], [5.488, 0.619, 13.925], [2.471, 0.487, 14.982], [9.99, 0.641, 18.08], [4.815, 3.853, 17.796], [1.009, 2.477, 13.635], [8.828, 1.621, 15.102]]}, "run_times": ["melt and quench of 2 cells with the learned potential PET-MAD, 64 runs (167 atoms): 2,192 to 5,399 s each on 4 vCPUs (AMD EPYC, Intel Xeon).", "r²SCAN relaxation, 127 runs (167 atoms): 117 to 1,279 s each on 16 vCPUs (AMD EPYC, Intel Xeon).", "HSE06 single point, 4 runs (167 atoms): 496 to 995 s each on 16 vCPUs (AMD EPYC, Intel Xeon)."]}